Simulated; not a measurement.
{"formula": "TlBr", "space_group": "Pm-3m", "property": "the gap in a hybrid that is tuned to an exact condition in this crystal", "method": {"name": "an optimally tuned hybrid, starting from the crystal as relaxed in r²SCAN+rVV10", "program": "Our DFT code; Quantum ESPRESSO 7.5 and the patched development version 8.0dev_s227 for the tuning; Wannier90 4.0.3", "run_in": "an optimally tuned hybrid with spin–orbit coupling", "in_general": "It is a PBE-based variant of Wing et al.'s hybrid (arXiv:2012.03278). Exact exchange has a share 1/ε∞ at long range. At short range it is tuned until removing an electron from a valence Wannier function costs its level's depth. Elements beyond Ni bring spin–orbit coupling. On 16 simple solids' measured cells, ours missed measured gaps by 0.13 eV on average, 0.4 at worst, allowing for omitted zero-point motion. Quantum ESPRESSO gives the energies, Wannier90 the function, pydefect the images' term and our DFT code the bands. Our own scripts find the share and the function's level and spread, and take spin–orbit coupling and off-mesh edges from a simpler hybrid.", "caveats": ["With r²SCAN's permittivity in place of a hybrid's, this version's gaps lay 0.1 eV under the published method's on average in 16 solids, and 0.3 eV under at most."]}, "notes": ["The crystal as relaxed in r²SCAN+rVV10 was calculated, with no atom moved, in a hybrid based on PBE whose share of exact exchange changes smoothly with the distance between electrons, from one value to another, and is half-way at 1.3 Å. That distance, set by a range parameter of 0.2 per bohr, is held fixed. Quantum ESPRESSO and Wannier90 tuned the share, and our DFT code gave the bands.", "None of the solids behind this hybrid's stated error has an element beyond Ba, so its error here may be larger."], "values": {"band_gap_by_the_optimally_tuned_hybrid_in_eV": 2.3, "excess_of_the_least_direct_gap_over_the_band_gap_by_the_optimally_tuned_hybrid_in_eV": 0.48, "tuned_share_of_exact_exchange_at_short_range_in_%": 35.4, "spread_of_the_Wannier_function_that_it's_tuned_on_in_Å²": 2.32}, "structure": {"cell": {"a": 3.946}, "sites": [["Tl", "1a", 0, 0, 0], ["Br", "1b", 0.5, 0.5, 0.5]], "relaxed_in": "r²SCAN+rVV10", "starting_structure": "a measured one from the Crystallography Open Database"}, "notes_on_the_results": {"notes": ["At long range the share is 17.6%, the inverse of the electronic permittivity, which by perturbation theory in r²SCAN is 5.67.", "The share at short range was tuned on a Wannier function of the topmost isolated valence bands (4 per formula unit). Of the functions nearest to Br, which make up 77% of the levels near the valence top, it had the highest mean level in a first trial. Its centre is at Br, and its spread is 2.32 Å².", "In exact theory, taking an electron out of the highest filled level costs just that level's depth. A solid's bands are too spread out to show whether a hybrid obeys this, so it is asked of the function. In a cell of 24 atoms, with 0.40 eV added for the hole's periodic images, taking the electron out cost 0.19 eV more than the depth at a share of 27%, and 0.01 eV less than the depth at a share of 36%. A straight line through those gives the tuned share, 35.4%. An error of a tenth in the images' term would move that by 1.8 points.", "Band gap in the tuned hybrid, with spin–orbit coupling: 2.30 eV, indirect, from X to R. The least direct gap is 2.78 eV, at X. Without the coupling the band gap is 2.99 eV, and direct."]}, "run_times": {"this_calculation": ["Our DFT code, r²SCAN DFPT permittivity and Born charges with their ground state (2 atoms, 256 k-points, 256-point k-mesh for the field's response in a reduced basis): 18 s on 4 vCPUs (Intel Xeon).", "pydefect, image-charge correction: 2 s on 4 vCPUs (AMD EPYC).", "Our DFT code, PBE-based global hybrid single point with band energies (2 atoms, 128 k-points, bands at 1 k-point): 5 s on 16 vCPUs (Intel Xeon).", "Our DFT code, range-separated hybrid single point (2 atoms, 128 k-points): 5 s on 16 vCPUs (Intel Xeon).", "Our DFT code, r²SCAN+SOC single point with band energies (2 atoms, 5×5×5 k-mesh, with a search for the band edges over many further k-points): 6 s on 4 vCPUs (Intel Xeon).", "Our DFT code, PBE-based global hybrid+SOC single point (2 atoms, 128 k-points): 13 s on 16 vCPUs (Intel Xeon)."]}}